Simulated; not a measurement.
{"formula": "Fe2CoAl", "space_group": "Immm", "property": "relaxed structure and formation energy", "method": {"name": "r²SCAN", "program": "dft", "known_error": "On magnetic metals in our tests, it missed measured formation enthalpies by 0.08 eV per atom and volumes by 2% on average. Its competing phases and elements may have used one too. Put on one zero, their energies agreed within 0.13 meV per atom in nine of ten, but about one magnetic run in fifty ended in another state."}, "notes": ["A learned potential took the relaxation's first steps, and DFT finished it. No distortion of lower symmetry was looked for, except any that an order of spins or orbitals brings, so the crystal may be unstable against one.", "The hull is built from a list of measured and predicted phases of these elements, in the same method. Most of those were relaxed by a learned potential and then loosely by DFT, which in a few left the potential's cell as it was.", "In our tests the cohesive energies of 22 transition metals missed by 0.4 eV per atom on average, and a compound carries its elements' errors in proportion.", "The states at the Fermi level are averaged over about 0.1 eV.", "The formation energy is relative to ferromagnetic bcc Fe, ferromagnetic fcc Co (lower in r²SCAN than its usual form) and fcc Al.", "r²SCAN puts the magnetic metals Cr, Fe and Co too low in energy beside many of their compounds, so one that has been made can seem unstable, most of all where that element is among its competing phases. In our tests, the formation energies of CoSb, Co₂P, Zr₂Co, HfCo₂, FeGe, FeSi and Cr₃Si lay about 0.1 to 0.2 eV per atom above measured ones, but those of Pt's alloys with Cr or Fe (CrPt₃, FePt, FePt₃ and Fe₃Pt) lay about as far below.", "r²SCAN can give a metal moments that are too large, or that the real one lacks, and can choose the wrong order."], "values": {"formation_energy_eV_per_atom": -0.24, "energy_above_hull_meV_per_atom": 51, "cohesive_energy_eV_per_atom": 4.65, "band_gap_eV": 0.0, "states_at_fermi_level_per_eV_per_atom": 0.57, "unenhanced_sommerfeld_coefficient_mJ_per_K2_per_mol_of_atoms": 1.34, "density_g_per_cm3": 6.92, "volume_Å3_per_atom": 11.86, "magnetic_order": "ferromagnetic", "kind_of_order_is_decided_in_this_method": true, "net_moment_μB_per_formula_unit": 6.43, "dimensions_of_bonding": 3, "is_polar": false, "nearest_neighbours_Å": {"Fe–Co": 2.42, "Co–Al": 2.47}, "neighbours": {"Fe": "2 Co at 2.42 Å, 6 Fe (4 at 2.48 and 2 at 2.91 Å) and 4 Al (2 at 2.59 and 2 at 2.78 Å)", "Co": "4 Fe at 2.42 Å and 4 Al at 2.47 Å", "Al": "4 Co at 2.47 Å, 8 Fe (4 at 2.59 and 4 at 2.78 Å) and 2 Al at 2.91 Å"}, "shortest_distances_of_other_pairs_Å": {"Co–Co": 2.91}, "lowest_mixture_of_other_formulas": [{"formula": "Fe3Al", "space_group": "R-3m", "share_of_atoms": 0.5, "formation_energy_eV_per_atom": -0.188, "structure_is_from": "our own calculations"}, {"formula": "Co2FeAl", "space_group": "Fm-3m", "share_of_atoms": 0.5, "formation_energy_eV_per_atom": -0.393, "structure_is_from": "the Materials Project"}], "energy_above_that_mixture_meV_per_atom": 51}, "structure": {"cell": {"a": 2.912, "b": 3.996, "c": 8.152}, "sites": [["Fe", "4i", 0, 0, 0.2376], ["Co", "2b", 0, 0.5, 0.5], ["Al", "2d", 0.5, 0, 0.5]], "relaxed_in": "r²SCAN", "before_relaxation": {"source": "a calculated one from the Alexandria database", "space_group": "Immm", "cell": {"a": 2.867, "b": 3.984, "c": 8.173}, "sites": [["Fe", "4i", 0, 0, 0.2433], ["Co", "2b", 0, 0.5, 0.5], ["Al", "2d", 0.5, 0, 0.5]]}}, "notes_on_the_results": {"notes": ["Another structure of this formula, one from OQMD in space group F-43m, lies 19 meV per atom above the crystal."]}, "run_times": {"relaxation_and_ground_state": ["The learned potential PET-OMat, first guess at the structure, which DFT may not use (4 atoms): 11 s on 4 vCPUs (AMD EPYC).", "r²SCAN single point, 11 runs: from 6 s (4 atoms, 192 k-points, spin-polarised) to 72 s (8 atoms, 972 k-points, spin-polarised) on 4 vCPUs, summing to 3.5 min.", "r²SCAN single point, 4 runs (spin-polarised): from 5 s (8 atoms, 480 k-points, light settings) to 20 s (16 atoms, 450 k-points) on 16 vCPUs, summing to 40 s.", "r²SCAN relaxation (4 atoms, 960 k-points, spin-polarised, 7 steps): 11 s on 4 vCPUs (AMD EPYC 9R45).", "r²SCAN relaxation, 2 runs (spin-polarised): 4 s (16 atoms, 224 k-points, 7 steps) and 5 s (4 atoms, 4,320 k-points, 6 steps) on one H100 GPU.", "r²SCAN relaxation, 2 runs (8 atoms, spin-polarised): 17 s (432 k-points, 7 steps) and 18 s (420 k-points, 10 steps) on 16 vCPUs (AMD EPYC).", "r²SCAN single point, 3 runs (spin-polarised, light settings): from 2.8 min (8 atoms, 512 k-points) to 6.5 min (8 atoms, 480 k-points) on 4 vCPUs (Intel Xeon), summing to 13 min.", "r²SCAN single point with band energies (4 atoms, 4,320 k-points, bands at 656 k-points, spin-polarised): 18 s on 16 vCPUs (Intel Xeon).", "Together these used 92 vCPU-minutes and 9 s of an H100."]}}